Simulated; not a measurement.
{"formula": "SiTe3", "space_group": "Pnma", "property": "lattice thermal conductivity", "of": {"temperature_K": 300}, "method": {"name": "harmonic phonons by finite displacements in r²SCAN+rVV10", "program": "Our DFT code for the forces and phonopy 4.13 for the interpolation, with our own scripts for the force constants and sums", "known_error": "In our tests of r²SCAN, 11 of 136 crystals with a measured structure had an imaginary mode, and in 7 crystals whose lowest mode was at 20i to 73i cm⁻¹, VASP's lay within 9 cm⁻¹ of it."}, "notes": ["The electrons are smeared by 0.15 eV, which weakens any anomaly that comes from the Fermi surface.", "In a metal an imaginary mode can depend on the functional: in our test on a compound without moments, one of about 70i cm⁻¹ in r²SCAN was a real 75 in PBEsol.", "The k-points can move a metal's low modes far: in our tests a denser mesh raised one by half in one metal, and made a large imaginary one real in another.", "Wavevectors q are in the reciprocal axes of the conventional cell.", "The values leave out spin–orbit coupling."], "caution": "The crystal's structure or ground state is in some doubt; see the notes after the results.", "structure": {"cell": {"a": 6.456, "b": 11.274, "c": 7.327}, "sites": [["Si", "4c", 0.0143, 0.25, 0.0864], ["Te", "4c", 0.1206, 0.25, 0.4176], ["Te", "8d", 0.1395, 0.0719, 0.9069]], "relaxed_in": "r²SCAN+rVV10", "starting_structure": "a calculated one from the Alexandria database"}, "values": {"conductivity_W_per_m_K": null}, "ground_state": {"method": "r²SCAN+rVV10", "program": "our DFT code", "energy_above_hull_meV_per_atom": 73, "magnetic_order": "none"}, "notes_on_the_results": {"notes": ["No conductivity was calculated, since the Boltzmann equation needs every phonon to be real.", "There are imaginary modes at 3 of the 8 wavevectors that were calculated. The lowest calculated mode is 20i cm⁻¹ at q = (0, 0, 1/2). It has 100% of its kinetic energy on Te. Te moves furthest. So the crystal, as calculated, would probably distort at 0 K, unless zero-point motion prevents it. Heat can make such a structure stable, which harmonic phonons can't show.", "The remaining notes are on the crystal's structure and ground state.", "The ground state's bands, in r²SCAN+rVV10, touch or overlap only slightly, and that functional can close a real gap."]}, "run_times": {"this_property": ["Our DFT code, r²SCAN+rVV10 single point, 108 runs: from 12 s (16 atoms, 96 k-points) to 2.1 min (32 atoms, 96 k-points) on 16 vCPUs, summing to 2.1 h.", "phonopy, phonon spectrum and thermal properties from given force constants (16 atoms): 2 s on 4 vCPUs (AMD EPYC).", "phonopy, phonon density of states from given force constants (16 atoms): 2 s on 4 vCPUs (AMD EPYC).", "Together these used 34 vCPU-hours."]}}